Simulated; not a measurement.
{"formula": "ScCrRh6", "space_group": "P4/mmm", "property": "electric field gradients and quadrupole couplings", "method": {"name": "r²SCAN", "program": "dft", "known_error": "In our tests on 74 crystals, none a known magnet or with a U, 83 quadrupole couplings lay typically 10% from the measured ones, but small ones can be far off, and in four salts with nearly degenerate d orbitals Fe's Mössbauer splittings were mostly 1.6 to 3 times too large."}, "notes": ["The gradients are for atoms at rest. Vzz is the tensor's principal value of largest size. A coupling is the size of eQVzz/h, for the isotope's tabulated quadrupole moment Q (Stone, IAEA, INDC(NDS)-0833, 2021). A site's number counts its element's sites in the structure's order.", "The gradients are those of the magnetic state, whose order, uneven filling of the orbitals or slight distortion can give a site a gradient or an asymmetry that the structure's symmetry forbids. Where it makes a site's atoms differ, the largest is given. An NQR line leaves out the hyperfine field of that order, which would split it.", "The remaining notes are on the crystal's structure and ground state.", "r²SCAN puts the magnetic metals Cr, Fe and Co too low in energy beside many of their compounds, so one that has been made can seem unstable, most of all where that element is among its competing phases.", "r²SCAN can give a metal moments that are too large, or that the real one lacks, and can choose the wrong order."], "caution": "Some of these results are doubtful; see the notes after them.", "values": {"sites": {"Sc": {"Vzz_1e21_V_per_m2": 0.12, "asymmetry": 0.0, "Vzz_axis": "along c", "isotope": "45Sc", "quadrupole_coupling_size_MHz": 0.656, "highest_NQR_line_MHz": 0.141}, "Cr": {"Vzz_1e21_V_per_m2": 0.69, "asymmetry": 0.0, "isotope": "53Cr", "quadrupole_coupling_size_MHz": 2.5, "highest_NQR_line_MHz": 1.25}, "Rh1": {"Vzz_1e21_V_per_m2": -3.64, "asymmetry": 0.86}, "Rh2": {"Vzz_1e21_V_per_m2": -3.47, "asymmetry": 0.06}}}, "structure": {"cell": {"a": 5.444, "c": 3.827}, "sites": [["Sc", "1a", 0, 0, 0], ["Cr", "1c", 0.5, 0.5, 0], ["Rh", "2f", 0, 0.5, 0], ["Rh", "4k", 0.259, 0.259, 0.5]], "relaxed_in": "r²SCAN", "starting_structure": "a calculated one from the Alexandria database"}, "ground_state": {"method": "r²SCAN", "program": "dft", "energy_above_hull_meV_per_atom": 17, "magnetic_order": "antiferromagnetic"}, "notes_on_the_results": {"notes": ["At Sc, a coarser mesh of k-points changes the gradient by 18%.", "At Cr, Rh1 and Rh2, a coarser mesh of k-points may change the gradient by up to a quarter, or by 0.04 × 10²¹ V/m² where it is small.", "Where the asymmetry is near 1, Vzz's sign and axis say little."]}, "run_times": {"this_property": ["r²SCAN single point with electric field gradients, 2 runs (16 atoms, spin-polarised): 13 s (392 k-points) and 30 s (810 k-points) on 16 vCPUs (AMD EPYC)."]}}